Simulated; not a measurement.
{"formula": "PrRu4Sb12", "space_group": "Im-3", "property": "surface energy and work function", "of": {"face": "(1 0 0)", "terminations": ["PrSb4, with 4 Sb at 1.48 Å beneath it as cut", "4 Sb, with 4 Ru at 0.85 Å beneath it as cut"]}, "method": {"name": "r²SCAN on a slab", "program": "our DFT code", "known_error": "In our r²SCAN tests, work functions were 0.2 eV too low on average and up to 0.7 (37 faces of 16 crystals), and five elements' mean surface energies within 21% of measurement; compounds' are untested."}, "notes": ["The surface stress is rough: in our test on one face of a metal, it went from 0.8 to 1.9 N/m with the mesh and the thickness.", "The slab's two sides differ, so its energy and stress are their means, and any pair of numbers is in the order of the terminations.", "The slab is bare and stoichiometric. A learned potential (PET-OMat) chose its cut and starting positions, from which r²SCAN relaxed it, with its middle held. A reconstruction may have been missed, and no other thickness was tried.", "The values leave out spin–orbit coupling.", "The remaining notes are on the crystal's structure and ground state.", "Pr is calculated as trivalent, with its 4f electrons held in the core, so their moment and levels are left out. Its PAW file is pslibrary's, regenerated with an added f projector that was set by agreement with VASP.", "The ground state's values with spin–orbit coupling are our DFT code's without it, plus the changes that VASP finds in r²SCAN, since our DFT code can't add it with our PAW files that hold 4f electrons in the core."], "structure": {"cell": {"a": 9.334}, "sites": [["Pr", "2a", 0, 0, 0], ["Ru", "8c", 0.25, 0.25, 0.25], ["Sb", "24g", 0, 0.1579, 0.341]], "relaxed_in": "r²SCAN", "starting_structure": "a calculated one from the Open Quantum Materials Database", "slab": {"atoms": 51, "thickness_A": 14.0, "surface_cell": {"a": 9.33, "b": 9.33, "gamma": 90.0}}}, "values": {"mean_surface_energy_J_per_m2": 0.9, "work_function_eV": [4.43, 4.63], "mean_tensile_surface_stress_averaged_over_directions_N_per_m": 0.1, "outer_atoms_move_out_from_slab_middle_A": [{"Sb": 0.1, "Pr": -0.55}, {"Sb": -0.16}]}, "ground_state": {"method": "r²SCAN", "program": "our DFT code", "energy_above_hull_meV_per_atom": 0, "magnetic_order_without_4f_moments": "none"}, "notes_on_the_results": {"notes": ["The cut breaks 4.6 Pr–Sb (3.51 Å), 4.6 Ru–Sb (2.63 Å) and 4.6 Sb–Sb (2.95 to 2.97 Å) bonds per nm², for the two new faces together."]}, "run_times": {"this_property": ["The learned potential PET-OMat, first guess at the structure, which DFT may not use (17 atoms): 6 s on 4 vCPUs (AMD EPYC).", "The learned potential PET-OMat, screening and relaxations of candidate slabs, 3 runs (at most 112 atoms): from 98 s (1 face) to 4.6 min (8 faces) on 16 vCPUs (AMD EPYC), summing to 9.1 min.", "Our DFT code, r²SCAN relaxation in a fixed cell, 5 runs (cell with vacuum): from 82 s (34 atoms, 25 k-points, 7 steps) to 5.7 min (51 atoms, 15 k-points, 6 steps) on 16 vCPUs (Intel Xeon), summing to 15 min.", "Our DFT code, r²SCAN single point, 8 runs: from 76 s (34 atoms, 49 k-points, cell with vacuum) to 3.9 min (51 atoms, 35 k-points, cell with vacuum) on 16 vCPUs, summing to 17 min.", "Together these used 11 vCPU-hours.", "These runs were for 5 cuts of its faces together."]}}